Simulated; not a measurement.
{"formula": "Ca3VCl8", "space_group": "R-3m", "property": "magnetic ground state among collinear orders", "method": {"name": "r²SCAN+U+rVV10 (U = 1 eV on V)", "program": "dft", "known_error": "On oxides and halides with a U in our tests, it told rightly whether a magnet has a net moment or is an antiferromagnet in 158 of 184, missed measured ordered moments by 0.3 μB on average, and gave an order to 10 of 11 that really have none. Its competing phases and elements may have used any of our builds. Put on one zero, their energies agreed within 0.13 meV per atom in nine of ten, but about one magnetic run in fifty ended in another state."}, "notes": ["The moments are spins alone, and a site's is that within a sphere whose radius is about 0.4 of its atom's shortest bond.", "In our tests on five chlorides and bromides, the gap in r²SCAN with a U was up to 1.5 eV too narrow."], "caution": "Some of these results are doubtful; see the notes after them.", "structure": {"cell": {"a": 7.927, "c": 17.194}, "sites": [["Ca", "9d", 0.5, 0, 0.5], ["V", "3b", 0, 0, 0.5], ["Cl", "6c", 0, 0, 0.2489], ["Cl", "18h", 0.1552, 0.8448, 0.5805]], "relaxed_in": "r²SCAN+U+rVV10 (U = 1 eV on V)", "starting_structure": "a calculated one from the Alexandria database"}, "values": {"magnetic_order": "antiferromagnetic", "kind_of_order_is_decided_in_this_method": false, "net_moment_μB_per_formula_unit": 0.0, "site_moments_μB": {"V": [2.54, -2.54]}, "list_of_orders": [{"order": "the ground state's order (spins opposed in 2/3 of the V–V pairs at 7.33 Å)", "energy_meV_per_magnetic_atom": -0.4}, {"order": "spins opposed in 1/3 of the V–V pairs at 7.33 Å", "energy_meV_per_magnetic_atom": -0.3}, {"order": "spins opposed in all of the V–V pairs at 7.33 Å", "energy_meV_per_magnetic_atom": -0.3}, {"order": "parallel spins", "energy_meV_per_magnetic_atom": 0}]}, "ground_state": {"method": "r²SCAN+U+rVV10", "program": "dft", "energy_above_hull_meV_per_atom": 41}, "notes_on_the_results": {"notes": ["By their coarse meshes of k-points, the list's energies can be several meV off.", "The magnetic order is undecided, since the lowest states are too close to rank with confidence. One of them has a net moment of 3.0 μB per formula unit, and the values are for another. Spins are opposed in 2/3 of the V–V pairs at 7.33 Å and in 2/3 at 7.93 Å. The spins form alternating (012) layers, 5.4 Å apart. With its spins parallel, the net moment is 3.00 μB per formula unit, which counts the spin outside the spheres too. The spins lie 7.3 Å or more apart and hardly couple, so they would be paramagnetic at all but the lowest temperatures.", "This is the lowest state found from eight collinear starts. The list's distances and energies, per V, are from rougher runs with fewer k-points, on the structure relaxed from parallel spins. With the full k-points, and relaxed only where that promised a gain, this state lies 0.4 meV per V below parallel spins. Relaxing this order promised next to no gain, so its structure is the one to which the parallel start relaxed. The gap depends on the order: in r²SCAN+U+rVV10 and on the same k-points, another state, with a net moment of 3.0 μB per formula unit, has a gap that is 0.10 eV narrower. In the rougher runs, an opposed order at −0.3 meV per V has a gap in r²SCAN+U+rVV10 that is 0.16 eV wider than parallel spins'. The list leaves out the state without moments, which lies at +3068."]}}